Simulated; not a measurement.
{"formula": "La2AgAu6", "space_group": "P-3m1", "property": "relaxed structure and formation energy", "method": {"name": "r²SCAN", "program": "dft", "known_error": "On alloys and other crystals with few anions or none in our tests, it missed measured formation enthalpies by 0.05 eV per atom and volumes by 1.5% on average. Its competing phases and elements may have used any of our builds. Put on one zero, their energies agreed within 0.13 meV per atom in nine of ten, but about one magnetic run in fifty ended in another state."}, "notes": ["A learned potential took the relaxation's first steps, and DFT finished it. No distortion of lower symmetry was looked for, except any that an order of spins or orbitals brings, so the crystal may be unstable against one.", "The values with spin–orbit coupling rest on a further run, with no atom moved. All the others leave it out.", "The hull is built from a list of measured and predicted phases of these elements, in the same method. Most of those were relaxed by a learned potential and then loosely by DFT, which in a few left the potential's cell as it was.", "In our tests the cohesive energies of 22 transition metals missed by 0.4 eV per atom on average, and a compound carries its elements' errors in proportion.", "The states at the Fermi level are averaged over about 0.1 eV.", "The formation energy is relative to double hcp La, fcc Ag and fcc Au.", "Our list of phases has no other structure of this formula, so none was compared."], "values": {"formation_energy_eV_per_atom": -0.6, "energy_above_hull_meV_per_atom": 88, "cohesive_energy_eV_per_atom": 4.07, "band_gap_eV": 0.0, "states_at_fermi_level_per_eV_per_atom": 0.43, "unenhanced_sommerfeld_coefficient_mJ_per_K2_per_mol_of_atoms": 1.0, "density_g_per_cm3": 12.99, "volume_Å3_per_atom": 22.27, "magnetic_order": "none", "formation_energy_with_spin_orbit_eV_per_atom": -0.597, "band_gap_with_spin_orbit_eV": 0.0, "states_at_fermi_level_with_spin_orbit_per_eV_per_atom": 0.45, "dimensions_of_bonding": 3, "is_polar": false, "nearest_neighbours_Å": {"Ag–Au": 2.73, "La–Au": 3.22}, "neighbours": {"La": "12 Au (3 at 3.22, 3 at 3.28 and 6 at 3.33 Å) [distorted anticuboctahedron]", "Ag": "6 Au at 2.73 Å [octahedron, angles 81 to 99°]", "Au": "1 Ag at 2.73 Å, 4 Au (2 at 2.87 and 2 at 2.88 Å) and 4 La (1 at 3.22, 1 at 3.28 and 2 at 3.33 Å)"}, "shortest_distances_of_other_pairs_Å": {"La–Ag": 3.84}, "lowest_mixture_of_other_formulas": [{"formula": "LaAu3", "space_group": "P2_1/m", "share_of_atoms": 0.889, "formation_energy_eV_per_atom": -0.774, "structure_is_from": "our own calculations"}, {"formula": "Ag", "share_of_atoms": 0.111}], "energy_above_that_mixture_meV_per_atom": 88}, "structure": {"cell": {"a": 6.436, "c": 5.587}, "sites": [["La", "2d", "1/3", "2/3", 0.1734], ["Ag", "1a", 0, 0, 0], ["Au", "6i", 0.1841, 0.8159, 0.6789]], "relaxed_in": "r²SCAN", "before_relaxation": {"source": "a calculated one from the Alexandria database", "space_group": "P-3m1", "cell": {"a": 6.42, "c": 5.714}, "sites": [["La", "2d", "1/3", "2/3", 0.1725], ["Ag", "1a", 0, 0, 0], ["Au", "6i", 0.1836, 0.8164, 0.6792]]}}, "notes_on_the_results": {"notes": ["No lower state came from starting with parallel or opposed spins."]}, "run_times": {"relaxation_and_ground_state": ["The learned potential PET-MAD, first guess at the structure, which DFT may not use (9 atoms): 12 s on 4 vCPUs (AMD EPYC).", "r²SCAN single point, 8 runs (9 atoms): from 10 s (180 k-points, light settings) to 28 s (180 k-points, spin-polarised, light settings) on 4 vCPUs, summing to 2.3 min.", "r²SCAN single point, 4 runs (18 atoms, spin-polarised, light settings): from 17 s to 25 s (both of those: 144 k-points) on 16 vCPUs (AMD EPYC), summing to 79 s.", "r²SCAN relaxation (9 atoms, 243 k-points, 5 steps): 11 s on 16 vCPUs (AMD EPYC).", "r²SCAN single point with band energies (9 atoms, 252 k-points, bands at 148 k-points): 13 s on 16 vCPUs (AMD EPYC).", "r²SCAN single point with density of states (9 atoms, 150 k-points, 1,200-point k-mesh for the density of states): 11 s on 16 vCPUs (AMD EPYC).", "r²SCAN+SOC single point with density of states (9 atoms, 150 k-points, 1,200-point k-mesh for the density of states): 26 s on 16 vCPUs (AMD EPYC).", "Together these used 47 vCPU-minutes."]}}